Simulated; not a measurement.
{"material": "amorphous Si₀.₆Hf₀.₄O₂ on Ga₂AsP", "family": "amorphous insulators on silicon, germanium and other cubic channels", "design": {"channel": "Ga2AsP", "host": "Si", "guest": "Hf", "share": 0.4, "nitrogen": 0}, "what": "one cell of amorphous Si₀.₆Hf₀.₄O₂", "formula": "Hf14O70Si21", "method": "Quenched from the melt with the learned potential PET-MAD, which also gave the vibrations, and relaxed with its cell in r²SCAN (our DFT code). The gap with vibrations is from one snapshot, so its difference from the gap at rest is noisy. A gap is at Γ. It passes over one filled level for every 20 anions, and up to as many empty ones that are spread over fewer than ten atoms. The optical permittivity is from r²SCAN in VASP.", "check_against_measurements": {"summary": "This method failed its check, against internal photoemission from one group on 12 channels and photoemission from seven groups on silicon. Between channels, a change in the insulator's conduction edge over the channel's valence edge was 0.68 eV off (root mean square), where 0.5 was allowed and predicting no change gives 0.70. A change of insulator was 0.69 eV off for electrons, against 0.64, and 0.87 for holes, against 0.92. Without silica, both were about twice as far off as predicting no change. Against internal photoemission, the conduction edges of insulators other than silica lay 0.5 eV too low on silicon, on average, and 0.5 eV too high on germanium. Barriers for holes were 0.7 eV too high on average, and Al₂O₃'s and HfO₂'s on silicon 0.9 to 2.3 eV too high. Nine of the alloy channels weren't compared, SiGe among them. The channel's gap, which the barrier for electrons subtracts, is unchecked, as are the density, the permittivity and the bonds.", "properties": {}}, "caveats": ["By our own rule, a cell is partly crystallised if its cations' strongest Bragg peak is over half a perfect crystal's. Glassy ones have 0.15 to 0.4 of it, and some lie between.", "The hybrid's gaps of these glasses can miss those of real films by about 2 eV either way. Silica's is 9.9 eV against a measured 8.9 (Afanas'ev and Stesmans, 2000)."], "quench_ps": 13.8, "partly_crystallised": false, "density_g_cm3": 4.25, "optical_permittivity_zz": 2.533, "gap_ev": {"r2scan": 5.332, "hse06": 6.407, "dielectric_dependent_pbe0": 8.57, "dielectric_dependent_pbe0_with_vibrations": 8.195}, "cations": {"Hf": {"anions_around": 5.5, "median_bond_angstrom": 2.037}, "Si": {"anions_around": 4.0, "median_bond_angstrom": 1.619}}, "largest_force_left_ev_angstrom": 0.058, "structure_from_learned_potential": {"lattice_angstrom": [[11.76, 0.0, 0.0], [0.0, 11.76, 0.0], [0.0, 0.0, 11.76]], "sites_fractional": [["O", 0.4371, 0.9106, 0.3815], ["O", 0.6509, 0.9422, 0.2995], ["O", 0.7201, 0.8448, 0.0999], ["O", 0.2075, 0.9551, 0.4603], ["O", 0.2698, 0.9031, 0.9199], ["O", 0.0975, 0.9566, 0.0604], ["O", 0.7962, 0.0082, 0.7315], ["Si", 0.1414, 0.5162, 0.8275], ["Si", 0.0959, 0.0298, 0.4202], ["O", 0.2683, 0.2588, 0.9115], ["Si", 0.4025, 0.6773, 0.6777], ["O", 0.6281, 0.2407, 0.0045], ["O", 0.9103, 0.8727, 0.599], ["Si", 0.18, 0.607, 0.5803], ["Si", 0.631, 0.313, 0.3537], ["O", 0.8882, 0.4162, 0.5652], ["Hf", 0.8079, 0.0917, 0.3696], ["O", 0.833, 0.1039, 0.9693], ["O", 0.1038, 0.7132, 0.5366], ["O", 0.1434, 0.0683, 0.292], ["Hf", 0.8937, 0.4543, 0.1758], ["Hf", 0.1152, 0.2326, 0.2287], ["Si", 0.7908, 0.9404, 0.6141], ["O", 0.9052, 0.6429, 0.7254], ["O", 0.6364, 0.3907, 0.2371], ["O", 0.2523, 0.536, 0.9031], ["Si", 0.8978, 0.5931, 0.8568], ["O", 0.763, 0.0263, 0.512], ["O", 0.4098, 0.6507, 0.0589], ["O", 0.5141, 0.3981, 0.8452], ["Hf", 0.8252, 0.7156, 0.1029], ["O", 0.898, 0.4409, 0.3391], ["O", 0.6077, 0.0434, 0.1098], ["O", 0.3001, 0.9261, 0.1443], ["Si", 0.1568, 0.261, 0.8312], ["O", 0.5097, 0.3094, 0.415], ["Hf", 0.2862, 0.8877, 0.306], ["O", 0.3245, 0.4196, 0.4145], ["O", 0.3188, 0.7194, 0.2618], ["Hf", 0.4118, 0.5163, 0.9568], ["O", 0.0915, 0.1202, 0.5207], ["O", 0.3837, 0.3849, 0.0509], ["O", 0.6867, 0.8504, 0.62], ["Si", 0.4338, 0.683, 0.1905], ["Si", 0.8568, 0.3604, 0.443], ["Hf", 0.1106, 0.6879, 0.2031], ["Hf", 0.2412, 0.0978, 0.5988], ["O", 0.6784, 0.1893, 0.3217], ["O", 0.1304, 0.334, 0.3577], ["O", 0.1641, 0.5489, 0.292], ["Si", 0.6982, 0.9608, 0.169], ["O", 0.1467, 0.496, 0.5114], ["Si", 0.5508, 0.853, 0.3337], ["Si", 0.6367, 0.7419, 0.5538], ["O", 0.9451, 0.8034, 0.1749], ["O", 0.7975, 0.4996, 0.8322], ["O", 0.4248, 0.1566, 0.0351], ["O", 0.9684, 0.5974, 0.1429], ["O", 0.1784, 0.1793, 0.7265], ["O", 0.6081, 0.7649, 0.422], ["O", 0.5206, 0.7888, 0.2142], ["O", 0.12, 0.8367, 0.2841], ["Si", 0.3977, 0.3309, 0.4914], ["Hf", 0.9312, 0.2269, 0.0219], ["O", 0.8548, 0.6893, 0.942], ["O", 0.8935, 0.2309, 0.4128], ["O", 0.7396, 0.2735, 0.8023], ["O", 0.017, 0.3461, 0.1369], ["O", 0.1781, 0.7487, 0.0645], ["O", 0.1377, 0.5995, 0.7142], ["Hf", 0.7839, 0.5144, 0.6498], ["Si", 0.26, 0.8757, 0.7855], ["O", 0.0216, 0.5453, 0.8929], ["O", 0.127, 0.842, 0.7601], ["O", 0.6289, 0.4613, 0.6697], ["O", 0.591, 0.4942, 0.0334], ["O", 0.8224, 0.0123, 0.2071], ["O", 0.7417, 0.5738, 0.1711], ["Si", 0.1918, 0.4524, 0.387], ["O", 0.7175, 0.3705, 0.4454], ["O", 0.8208, 0.3679, 0.0371], ["Si", 0.5546, 0.1235, 0.0112], ["O", 0.2983, 0.9747, 0.7005], ["Si", 0.2132, 0.8836, 0.0441], ["O", 0.7304, 0.642, 0.5593], ["O", 0.9863, 0.1372, 0.156], ["O", 0.4387, 0.5666, 0.7579], ["O", 0.3384, 0.2108, 0.521], ["O", 0.0446, 0.2308, 0.9045], ["Si", 0.6143, 0.5091, 0.1702], ["Hf", 0.0033, 0.9637, 0.1995], ["Si", 0.3326, 0.2584, 0.0324], ["Hf", 0.0156, 0.7667, 0.6657], ["O", 0.2463, 0.2341, 0.1349], ["Hf", 0.6814, 0.375, 0.9233], ["O", 0.5114, 0.574, 0.2342], ["O", 0.5788, 0.0625, 0.8899], ["O", 0.9679, 0.9932, 0.3782], ["O", 0.344, 0.766, 0.7618], ["O", 0.4266, 0.3879, 0.6175], ["Hf", 0.7315, 0.1118, 0.841], ["O", 0.3146, 0.6349, 0.5801], ["Si", 0.5026, 0.4461, 0.7148], ["O", 0.1381, 0.3886, 0.781], ["O", 0.5187, 0.7124, 0.6182]]}, "structure_after_r2scan": {"lattice_angstrom": [[11.911, 0.409, -0.148], [0.409, 11.898, 0.19], [-0.148, 0.19, 11.621]], "sites_fractional": [["O", 0.4327, 0.9101, 0.3589], ["O", 0.6444, 0.927, 0.2967], ["O", 0.7248, 0.8578, 0.0985], ["O", 0.2103, 0.9089, 0.4575], ["O", 0.2367, 0.8972, 0.9078], ["O", 0.075, 0.9514, 0.0576], ["O", 0.7756, 0.9917, 0.7303], ["Si", 0.1379, 0.5272, 0.8297], ["Si", 0.122, 0.0118, 0.4239], ["O", 0.2619, 0.2692, 0.9217], ["Si", 0.3916, 0.6839, 0.6679], ["O", 0.631, 0.2547, 0.0049], ["O", 0.8863, 0.8588, 0.5895], ["Si", 0.175, 0.6024, 0.571], ["Si", 0.6441, 0.3142, 0.3524], ["O", 0.8865, 0.4274, 0.5705], ["Hf", 0.8359, 0.1014, 0.3797], ["O", 0.8444, 0.0915, 0.9784], ["O", 0.085, 0.6998, 0.5182], ["O", 0.1655, 0.0509, 0.2938], ["Hf", 0.8922, 0.4484, 0.173], ["Hf", 0.1228, 0.2212, 0.2389], ["Si", 0.7713, 0.9371, 0.6059], ["O", 0.8998, 0.6478, 0.7239], ["O", 0.6514, 0.3927, 0.2343], ["O", 0.257, 0.5356, 0.8908], ["Si", 0.9006, 0.6061, 0.8616], ["O", 0.7641, 0.0362, 0.5083], ["O", 0.4045, 0.6491, 0.0508], ["O", 0.5018, 0.3929, 0.8469], ["Hf", 0.8184, 0.7171, 0.102], ["O", 0.8934, 0.4367, 0.3393], ["O", 0.6219, 0.0633, 0.1202], ["O", 0.2834, 0.9096, 0.1302], ["Si", 0.1458, 0.2727, 0.8476], ["O", 0.5224, 0.3037, 0.4072], ["Hf", 0.2826, 0.8738, 0.2983], ["O", 0.3354, 0.4197, 0.4088], ["O", 0.3285, 0.7104, 0.2624], ["Hf", 0.4113, 0.5116, 0.9589], ["O", 0.1306, 0.1128, 0.5111], ["O", 0.3773, 0.3885, 0.0614], ["O", 0.6644, 0.8608, 0.5926], ["Si", 0.4351, 0.6805, 0.1818], ["Si", 0.8582, 0.3647, 0.452], ["Hf", 0.0957, 0.6816, 0.1954], ["Hf", 0.2543, 0.129, 0.6191], ["O", 0.7034, 0.1953, 0.3194], ["O", 0.1479, 0.3283, 0.358], ["O", 0.1626, 0.5451, 0.2898], ["Si", 0.703, 0.9647, 0.1793], ["O", 0.1585, 0.4856, 0.5121], ["Si", 0.5444, 0.8449, 0.3155], ["Si", 0.6158, 0.7471, 0.5463], ["O", 0.9396, 0.7933, 0.1784], ["O", 0.8207, 0.5012, 0.8458], ["O", 0.4338, 0.1688, 0.0391], ["O", 0.9598, 0.5895, 0.1376], ["O", 0.1704, 0.2057, 0.7327], ["O", 0.5946, 0.7492, 0.4092], ["O", 0.518, 0.784, 0.1946], ["O", 0.1164, 0.8252, 0.2741], ["Si", 0.4192, 0.3369, 0.4904], ["Hf", 0.929, 0.2162, 0.0335], ["O", 0.8427, 0.7013, 0.9384], ["O", 0.9069, 0.2356, 0.4388], ["O", 0.7549, 0.2631, 0.8093], ["O", 0.0168, 0.3347, 0.144], ["O", 0.1609, 0.7418, 0.0567], ["O", 0.131, 0.6001, 0.7057], ["Hf", 0.7889, 0.5224, 0.6644], ["Si", 0.2416, 0.8782, 0.7719], ["O", 0.0311, 0.5806, 0.9], ["O", 0.1156, 0.8497, 0.7276], ["O", 0.6469, 0.4608, 0.7223], ["O", 0.5913, 0.4933, 0.0249], ["O", 0.8248, 0.0024, 0.2287], ["O", 0.7395, 0.5746, 0.16], ["Si", 0.2005, 0.4464, 0.3846], ["O", 0.7199, 0.3701, 0.4515], ["O", 0.8205, 0.3597, 0.0392], ["Si", 0.5647, 0.1411, 0.0157], ["O", 0.2867, 0.9851, 0.7027], ["Si", 0.1914, 0.8748, 0.0359], ["O", 0.7038, 0.6404, 0.5773], ["O", 0.9823, 0.1331, 0.1823], ["O", 0.4449, 0.5755, 0.7498], ["O", 0.3621, 0.2276, 0.5435], ["O", 0.0451, 0.2253, 0.9204], ["Si", 0.62, 0.5093, 0.162], ["Hf", 0.9991, 0.9505, 0.2058], ["Si", 0.3321, 0.2647, 0.0428], ["Hf", 0.0084, 0.7613, 0.6506], ["O", 0.2498, 0.231, 0.1441], ["Hf", 0.6867, 0.3773, 0.9114], ["O", 0.5179, 0.5711, 0.2282], ["O", 0.5894, 0.0774, 0.8964], ["O", 0.9896, 0.9951, 0.389], ["O", 0.3287, 0.769, 0.7519], ["O", 0.4636, 0.4047, 0.6037], ["Hf", 0.7416, 0.103, 0.8463], ["O", 0.3041, 0.6365, 0.5747], ["Si", 0.5114, 0.4532, 0.7202], ["O", 0.1101, 0.401, 0.8032], ["O", 0.4961, 0.7337, 0.6061]]}, "run_times": ["r²SCAN and HSE06 on the channel's crystal in our DFT code (8 atoms): 49 s on 16 vCPUs (AMD EPYC).", "melt, quench and vibrations of the glass with PET-MAD, 6 runs (105 atoms): 2,410 to 2,754 s each on 4 vCPUs (AMD EPYC).", "r²SCAN relaxation of the glass in our DFT code, 6 runs (105 atoms): 123 to 707 s each on 16 vCPUs (AMD EPYC, Intel Xeon).", "levels of the glass in our DFT code, once with HSE06 and twice with dielectric-dependent PBE0, 6 runs (105 atoms): 325 to 522 s each on 16 vCPUs (AMD EPYC).", "melt and quench of the insulator on the channel with PET-MAD, 10 runs (235 atoms): 543 to 1,776 s each on 16 vCPUs (AMD EPYC, Intel Xeon).", "r²SCAN relaxation of the stack in our DFT code, 10 runs (235 atoms): 222 to 761 s each on 16 vCPUs (AMD EPYC, Intel Xeon)."]}